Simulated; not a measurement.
{"formula": "Y6CuS5", "space_group": "C2/m", "property": "plasma frequency and Fermi velocity", "method": {"name": "r²SCAN", "program": "The DFT code and BoltzTraP2 26.3.1", "known_error": "In our tests on 28 metals, its plasma frequencies missed the measured ones by 13% in the median and were mostly too high, most of all in the magnets Fe and FeSn, at 1.7 and 2.6 times the measured."}, "notes": ["BoltzTraP2 interpolated the bands from 654 irreducible k-points. The sums over the Fermi surface are at 300 K, without spin–orbit coupling. The plasma frequency is Drude's, unscreened. All electrons are taken to have one mean free path λ, which isn't calculated. Correlations that make electrons heavier are left out."], "values": {"plasma_frequency_eV": 2.48, "rms_fermi_velocity_1e5_m_per_s": 3.77, "resistivity_times_mean_free_path_1e-16_ohm_m2": 33.3, "lowest_plasma_frequency_eV": 2.23, "highest_plasma_frequency_eV": 2.69, "resistivity_times_mean_free_path_along_best_axis_1e-16_ohm_m2": 28.1, "resistivity_times_mean_free_path_along_worst_axis_1e-16_ohm_m2": 40.0}, "structure": {"cell": {"a": 6.817, "b": 11.814, "c": 6.809, "beta": 109.49}, "sites": [["Y", "4i", 0.2463, 0, 0.7529], ["Y", "8j", 0.2457, 0.1646, 0.2456], ["Cu", "2a", 0, 0, 0], ["S", "2d", 0, 0.5, 0.5], ["S", "4g", 0, 0.3344, 0], ["S", "4h", 0, 0.1707, 0.5]], "relaxed_in": "r²SCAN", "starting_structure": "a calculated one from the Alexandria database"}, "ground_state": {"method": "r²SCAN", "program": "dft", "energy_above_hull_meV_per_atom": 0, "magnetic_order": "none"}, "notes_on_the_results": {"notes": ["The plasma frequency is 2.69 eV at 20° from the normal to the ab plane, 2.50 at 20° from a and 2.23 along b, with a root mean square of 2.48. On their own k-mesh, these sums have 0.36 states per eV and atom at the Fermi level.", "The resistivity times λ is 28.1 × 10⁻¹⁶ Ω m² at 16° from the normal to the ab plane, 33.9 at 16° from a and 40.0 along b, with a harmonic mean of 33.3."]}, "run_times": {"this_property": ["r²SCAN single point with band energies, 5 runs (12 atoms, 192 k-points): from 13 s (bands at 94 k-points) to 25 s (bands at 654 k-points) on 16 vCPUs (AMD EPYC), summing to 93 s.", "BoltzTraP2, band interpolation and Boltzmann transport, 3 runs (12 atoms): from 3 s (5 bands, 94 irreducible k-points) to 5 s (5 bands, 654 irreducible k-points) on 4 vCPUs (AMD EPYC), summing to 11 s.", "Together these used 26 vCPU-minutes."]}}